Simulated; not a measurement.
{"formula": "USi3", "space_group": "Pm-3m", "property": "relaxed structure and ground state", "method": {"name": "PBE+D3", "program": "dft", "in_general": "The crystal is relaxed with density functional theory in a plane-wave PAW code, using PBE+D3, with spin. That is PBE, a GGA functional, with the D3(BJ) correction for dispersion forces. DFT starts from a learned potential's guess (PET-MAD or PET-OMat) where that lies near the starting structure, and from the starting structure too where the guess goes far. A few collinear magnetic orders are tried wherever a moment survives, and the relaxation keeps the starting symmetry unless such an order lowers it. All this is at 0 K, for perfectly ordered crystals, without zero-point energy, spin–orbit coupling or a Hubbard U.", "caveats": ["Spin–orbit coupling, which is left out, splits the 5f bands of uranium, and DFT can miss strong correlation in them, so the real states at the Fermi level may be quite different."]}, "notes": ["Uranium has no stable isotope, so this crystal is radioactive."], "values": {"volume_Å3_per_atom": 15.67, "density_g_per_cm3": 8.54, "formation_energy_eV_per_atom": -0.462, "band_gap_eV": 0.0, "magnetic_order": "none"}, "structure": {"cell": {"a": 3.973}, "sites": [["U", "1a", 0, 0, 0], ["Si", "3c", 0, 0.5, 0.5]], "relaxed_in": "PBE+D3", "starting_structure": "a measured one from the Crystallography Open Database", "before_relaxation": {"space_group": "Pm-3m", "cell": {"a": 4.036}, "sites": [["U", "1a", 0, 0, 0], ["Si", "3c", 0, 0.5, 0.5]]}}, "measured": ["Measured at an unlisted temperature: a = 4.036 Å (Fiz.-Khim. Splavov Tugoplavkikh Soedin. Toriem Uranom, page 123, 1972; COD 1539619). The relaxed volume is 4.6% smaller."], "notes_on_the_results": {"notes": ["Relaxed USi₃: space group Pm-3m, 4 atoms in the primitive cell, 15.67 Å³ per atom, 8.54 g/cm³", "Neighbours: U has 12 Si at 2.81 Å [cuboctahedron]. Si has 4 U at 2.81 Å and 8 Si at 2.81 Å [cuboctahedron]. The shortest U–U distance is 3.97 Å.", "Formation energy: −0.462 eV per atom, from α-U (space group Cmcm) and Si (space group Fd-3m).", "Magnetism: no moments. No lower state came from starting with parallel or opposed spins.", "Band gap (PBE+D3): none, so it is a metal. The density of states at the Fermi level, averaged over about 0.1 eV, is 0.76 per eV per atom. Spin–orbit coupling, which is left out, splits the 5f bands of uranium, and DFT can miss strong correlation in them, so the real states at the Fermi level may be quite different."]}, "run_times": {"this_calculation": ["PBE+D3 single point, 9 runs: from 1 s (4 atoms, 500 k-points, light settings) to 19 s (8 atoms, 432 k-points, spin-polarised, light settings) on 4 vCPUs (Intel Xeon), summing to 57 s.", "PBE+D3 relaxation, 2 runs (4 atoms): 8 s (686 k-points, 5 steps) and 14 s (3,456 k-points, 4 steps) on 4 vCPUs (Intel Xeon).", "PBE+D3 single point with band energies (4 atoms, 686 k-points, bands at 140 k-points): 3 s on 4 vCPUs (Intel Xeon).", "s-dftd3, D3 dispersion energies at several volumes (4 atoms): 1 s on 4 vCPUs (AMD EPYC).", "Together these used 5.5 vCPU-minutes."]}}